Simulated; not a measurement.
{"formula": "PdRhTe6", "space_group": "R-3", "property": "orbital make-up of the electronic states", "method": {"name": "r²SCAN+rVV10, with Löwdin's projections of the states", "program": "our DFT code", "known_error": "In our tests on 61 crystals, our DFT code and VASP agreed within 0.05 eV on a centre and 1 point on a share nine times in ten, but another choice of orbitals often changes a share by 10 to 60% of itself, and typically moves a centre by 0.1 eV, or by 0.3 for an early metal's d and 0.7 for a metal's p."}, "notes": ["Our DFT code projects the states on free atoms' orbitals, made orthogonal by Löwdin's method, and our own script averages over energy, so counts and shares are approximate.", "A shell's centre is the mean energy of the middle 80% of its filled states, over all its element's atoms, and its marks are the means around their 10% and 90% points. Its count includes its share of the bonds, so a formally empty shell has one too.", "Energies are from the Fermi level, and states are counted down to −12 eV, or −17 for Te 5s and Te 5p. A shell may have gaps between its marks, so its centre is a mean and needn't be a level. Weight in a distant band can pull a mark far out, and the centre too.", "Densities of states are of both spins, and are converged to about 5%, except beside narrow peaks and in dips. Those at the Fermi level are averaged over about 0.1 eV, so beside a steep edge they take in its tail.", "The rest of the states lies in shells that aren't named, such as most elements' outer s, or in no orbital, as between the atoms. Most metals' empty p shells aren't projected on, so their neighbours' counts and shares take in part of that weight.", "These states are calculated without spin–orbit coupling, which would split Te 5p."], "values": {"filled_shells": {"Pd 4d": {"electrons_per_atom": 9.1, "centre_eV": -4.01, "lower_mark_eV": -5.6, "upper_mark_eV": -2.5}, "Rh 4d": {"electrons_per_atom": 8.3, "centre_eV": -3.13, "lower_mark_eV": -5.3, "upper_mark_eV": -1.4}, "Te 5s": {"electrons_per_atom": 1.9, "centre_eV": -11.62, "lower_mark_eV": -13.1, "upper_mark_eV": -6.9}, "Te 5p": {"electrons_per_atom": 4.0, "centre_eV": -3.42, "lower_mark_eV": -6.1, "upper_mark_eV": -0.8}}, "states_at_the_fermi_level_per_eV_per_atom": 0.53, "mean_states_per_eV_per_atom_in_ranges_from_the_fermi_level": {"−1.5 to 0 eV": 0.55, "−0.3 to 0 eV": 0.46, "0 to 0.3 eV": 0.44, "0 to 1.5 eV": 0.62}, "shares_at_the_fermi_level_percent": {"Te 5p": 72, "Rh 4d": 12, "Pd 4d": 8, "Te 5s": 5, "the rest": 3}, "states_at_the_fermi_level_per_eV_per_atom_of_its_element": {"Pd 4d": 0.34, "Rh 4d": 0.51, "Te 5s": 0.034, "Te 5p": 0.51}}, "structure": {"cell": {"a": 6.617, "c": 15.912}, "sites": [["Pd", "3a", 0, 0, 0], ["Rh", "3b", 0, 0, 0.5], ["Te", "18f", 0.0084, 0.3052, 0.2505]], "relaxed_in": "r²SCAN+rVV10", "starting_structure": "a calculated one from the Alexandria database"}, "ground_state": {"method": "r²SCAN+rVV10", "program": "our DFT code", "energy_above_hull_meV_per_atom": 87, "magnetic_order": "none"}, "notes_on_the_results": {"notes": ["Within 1.5 eV of the Fermi level the density of states, per eV and atom and averaged over about 0.1 eV, is highest (0.90) at −1.40 eV. Within 1.5 eV of the Fermi level it is lowest (0.37) at +0.25 eV."]}, "run_times": {"this_property": ["Our DFT code, r²SCAN+rVV10 single point with density of states (8 atoms, 7×7×7 k-mesh, 12×12×12 k-mesh for the density of states): 23 s on 16 vCPUs (AMD EPYC)."]}}